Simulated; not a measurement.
{"formula": "Bi2O2Se", "space_group": "I4/mmm", "property": "core-level shift in X-ray photoemission", "of": {"line": "Se 3d", "reference": "2H-NbSe₂, in space group 194"}, "method": {"name": "r²SCAN without spin–orbit coupling, with a core electron taken out of one atom in a supercell of 45 atoms, and the valence electrons relaxed (ΔSCF). Our own script subtracts the reference crystal's result", "program": "VASP 6.6.1, with our DFT code and pydefect 0.10.1 for a charged supercell's images", "known_error": "In our tests on 16 lines of oxides with a gap, 11 shifts were 0.4 to 1.5 eV above the measured ones, by 1.1 on average, and the others, which were Ti's and those of the narrow-gap Bi₂O₂Se, were up to 0.8 below them."}, "notes": ["The hole leaves the supercell charged. The screening part includes a correction of +0.20 eV for its periodic images, with the electrons' permittivity of 9.2 to 11.8 that our DFT code gives in r²SCAN.", "Counted from the valence band's top, as the known error's measurements of such crystals are too, a shift tells as much of that top as of the atom's charge. Counted from the Fermi level, as most spectra are, the line would lie higher by up to that top's real distance from the conduction band. The top is r²SCAN's, whose error differs between kinds of state, so a small shift between two crystals with unlike tops may be the functional's.", "A positive shift is a higher binding energy than the reference's. The initial-state part is from the level's depth in the ground state, and the screening part is positive where the hole is screened less well than in the reference. Satellites, vibrations and surfaces are left out.", "The level's depth is from the crystal's own cell, and the screening part from two runs of the supercell with the same settings, with the hole and without. There the hole's atom is a species of its own, and the others may have softer PAW files.", "The reference was calculated at its measured structure.", "The remaining notes are on the crystal's structure and ground state.", "Without spin–orbit coupling, the gap in r²SCAN of a compound of Pb, Bi or Po can be far wider than the real one, as it is in PbTe and Bi₂Te₃.", "With spin–orbit coupling a gap in r²SCAN is usually too narrow, so it needn't be nearer the real one than the gap without."], "structure": {"cell": {"a": 3.893, "c": 12.287}, "sites": [["Bi", "4e", 0, 0, 0.3524], ["O", "4d", 0, 0.5, 0.25], ["Se", "2a", 0, 0, 0]], "relaxed_in": "r²SCAN", "starting_structure": "a calculated one from the Materials Project"}, "values": {"binding_energy_from_the_valence_band_top_eV": 52.19, "binding_energy_shift_eV": -0.91, "initial_state_part_eV": -1.14, "screening_part_eV": 0.23, "counted_from": "the valence band's top", "reference_counted_from": "the Fermi level"}, "ground_state": {"method": "r²SCAN", "program": "our DFT code", "energy_above_hull_meV_per_atom": 0, "magnetic_order": "none"}, "run_times": {"this_property": ["Our DFT code, r²SCAN DFPT permittivity and Born charges with their ground state (5 atoms, 400 k-points, further k-points of its own for the field's response): 13 s on 16 vCPUs (AMD EPYC).", "pydefect, image-charge correction: 2 s on 4 vCPUs (AMD EPYC).", "Its runs, timed or not, include those on its reference."]}}